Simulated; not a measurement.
{"formula": "SrIn2SnBr6", "space_group": "R3", "property": "electric field gradients and quadrupole couplings", "method": {"name": "r²SCAN+rVV10", "program": "dft", "known_error": "In our tests on 74 crystals, 83 quadrupole couplings of various elements lay typically 10% from the measured ones, and within 25% four times in five, though small ones can be far off."}, "notes": ["The gradients are for atoms at rest. Vzz is the tensor's principal value of largest size. A coupling is the size of eQVzz/h, for the isotope's tabulated quadrupole moment Q (Stone, IAEA, INDC(NDS)-0833, 2021). A site's number counts its element's sites in the structure's order.", "Spin–orbit coupling is left out, which can move the gradients at and beside In and Sn. In our tests it moved some heavy elements' by next to nothing, and Bi's in Bi₂Se₃ by over half.", "The remaining notes are on the crystal's structure and ground state.", "The gap of a halide in r²SCAN+rVV10 is typically 25 to 35% too narrow, by our tests."], "caution": "The crystal's structure or ground state is in some doubt; see the notes after the results.", "structure": {"cell": {"a": 8.219, "c": 18.525}, "sites": [["Sr", "3a", 0, 0, 0], ["In", "3a", 0, 0, 0.2292], ["In", "3a", 0, 0, 0.7309], ["Sn", "3a", 0, 0, 0.5021], ["Br", "9b", 0.0387, 0.407, 0.7736], ["Br", "9b", 0.038, 0.6189, 0.2678]], "relaxed_in": "r²SCAN+rVV10", "starting_structure": "a calculated one from the Alexandria database"}, "values": {"sites": {"Sr": {"Vzz_1e21_V_per_m2": 2.05, "asymmetry": 0.0, "isotope": "87Sr", "quadrupole_coupling_size_MHz": 15.1, "highest_NQR_line_MHz": 2.52}, "In1": {"Vzz_1e21_V_per_m2": -1.11, "asymmetry": 0.0, "isotope": "115In", "quadrupole_coupling_size_MHz": 20.7, "highest_NQR_line_MHz": 3.45}, "In2": {"Vzz_1e21_V_per_m2": 0.84, "asymmetry": 0.0, "isotope": "115In", "quadrupole_coupling_size_MHz": 15.7, "highest_NQR_line_MHz": 2.61}, "Sn": {"Vzz_1e21_V_per_m2": 0.4, "asymmetry": 0.0}, "Br1": {"Vzz_1e21_V_per_m2": 7.7, "asymmetry": 0.69, "Vzz_axis": "at 14° to its shortest bond (to Sn)", "isotope": "79Br", "quadrupole_coupling_size_MHz": 57.5, "highest_NQR_line_MHz": 31.0}, "Br2": {"Vzz_1e21_V_per_m2": 13.4, "asymmetry": 0.3, "Vzz_axis": "towards a neighbouring Sn", "isotope": "79Br", "quadrupole_coupling_size_MHz": 99.9, "highest_NQR_line_MHz": 50.7}}}, "ground_state": {"method": "r²SCAN+rVV10", "program": "dft", "energy_above_hull_meV_per_atom": 78, "magnetic_order": "none"}, "notes_on_the_results": {"notes": ["By Löwdin's projections, Br1's p orbital along the axis of Vzz holds 1.75 electrons, and the two across it 1.82 each on average; Br2's p orbital along the axis of Vzz holds 1.71 electrons, and the two across it 1.84 each on average. These counts move charge from anions to cations, so they compare only between sites with like neighbours, and to about 0.03 electron. In our tests an imbalance of under 0.2 electron followed the gradient poorly.", "The remaining notes are on the crystal's structure and ground state.", "The crystal's relaxation moved far from the starting structure."]}, "run_times": {"this_property": ["r²SCAN+rVV10 single point with electric field gradients (10 atoms, 5×5×5 k-mesh): 45 s on 4 vCPUs (Intel Xeon).", "r²SCAN+rVV10 single point (10 atoms, 5×5×5 k-mesh): 50 s on 4 vCPUs (Intel Xeon).", "Together these used 6.3 vCPU-minutes."]}}